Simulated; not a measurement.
{"step": "Ta((CH3)3CN)(N(CH3)2)3(NH3)* → Ta((CH3)3CN)(N(CH3)2)3(NH2)* + H*", "face": "ε-TaN(10-11)", "about": "Part of a network of reactions for the thermal atomic layer deposition of TaN on itself. The slab was cut from the crystal at rev-vdW-DF2's lattice (a = 5.210, c = 2.913 Å), and is 9.2 Å thick, with its lowest 58% of atoms held and N outermost. In rev-vdW-DF2 it had the lowest surface energy of 12 endings with the film's own formula, of 4 low-index faces that aren't polar, each in its smallest cell. In rev-vdW-DF2's tests of this slab with Cl, CO and an adatom, a finer k-mesh than the energies' moved an energy of adsorption by up to 0.02 eV (0.7%), a wider cell (where the site was the same) by 0.006 eV (0.3%), and more held layers by 0.03 eV (1.1%), where the percentages are of those energies' mean size. Vibrations are taken on a rigid slab, so by the reduced mass the stretch of a bond to one of its N, other than H's, can be a quarter or more too low. The film is taken to be this form of the crystal, though it may grow in another, or be amorphous.", "method": "Plane-wave PAW DFT in our DFT code. rev-vdW-DF2 made the structures and vibrations, from starts that learned potentials proposed, and r²SCAN+rVV10, optB88-vdW and RPBE are single points on those structures. optB88-vdW is close kin to rev-vdW-DF2, so their agreement shows little, and RPBE has no dispersion, so it binds large fragments too weakly. A star marks what is adsorbed. Each fragment is alone in its cell on a clean face, where a film that grows is crowded and rough. Energies are electronic, with no zero-point energy unless they say so. The slab is Ta84N84, with its lowest 98 atoms held, in a cell of 1.96 nm² by 27.5 Å, with a dipole correction. Its k-mesh is 2×2 shifted for structures and 2×2 shifted for energies, which are extrapolated from a Gaussian smearing of 0.2 eV. Each energy had a search for lower electronic states. rev-vdW-DF2's also tested for a magnet, and the other methods have spin only where it found one. Wavenumbers are with the slab held still, so by the reduced mass the stretch of a bond to one of its atoms is too low, by up to about half where that atom is much the lighter. Reactants and products are each at their lowest found, and apart, from runs that aren't among those timed here. Atoms count as bonded within 1.22 times the sum of their covalent radii plus 0.1 Å, and hollows of different stacking aren't told apart.", "search": "The learned potential PET-MAD began 18 scans and 40 guesses with the bonds half made, and refined the lowest, which it also tried at 24 other places. Another learned potential climbed from 32 copies of the lowest tops. DFT tried 2 of the lowest paths, and a lower one may exist. Moves between sites and conformers are taken to be faster than the step. One calculator jumped between all these structures, which is the likely cause of any warning on its trajectory's energy.", "known_errors": ["Against 15 barriers of small molecules on Ru, Rh, Ir and NiAl, derived from measurements (three are those of functionals that match molecular beams, one of them RPBE), the mean absolute error was 0.41 eV (46% of the mean size) in rev-vdW-DF2, 0.50 (55%) in r²SCAN+rVV10, 0.35 (39%) in optB88-vdW and 0.16 (18%) in RPBE. On average rev-vdW-DF2 put the 7 from the gas 0.56 eV (77%) too low, the 5 splittings on the surface 0.29 eV (31%) too low and the 3 recombinations 0.28 eV (22%) too high. In rev-vdW-DF2, 29 differences between them of over 0.2 eV (0.87 on average) were 58% off, and 86% had the right sign. So rev-vdW-DF2 missed our pass mark (0.2 eV and 25%, with differences under 50% off and 85% right in sign). RPBE met it. Trends between faces are barely tested. No measured case had a halogen, a precursor or a large ligand, or was on Mo or a silicide.", "In all 26 whole reactions that were checked against tabulated enthalpies (of metal halides, carbonyls and RuO₄), all four methods put the way from the gaseous precursor to the film too far uphill, by a mean 1.6 to 1.9 eV a molecule (47% to 57% of the mean size). Their spread doesn't show this error, and how it's shared among the steps is unknown.", "A random 162 steps were searched again on PET-MAD alone, about three times as hard and from another seed. In rev-vdW-DF2 its top was over 0.1 eV lower (about 14% of a typical barrier) in 24, and that much higher in 11. Only 10 of the lower ones were converged saddles that lead to the products, and those were at most 0.5 eV lower.", "As a test of the program alone, VASP made r²SCAN+rVV10 single points on the same structures for 1099 steps of smaller fragments without spin. Its barriers differed from our DFT code's by a mean 0.004 eV (0.6% of their mean size), and by at most 0.03."], "outcome": "The top is a saddle that was converged on DFT's forces, with a negative curvature along its mode. DFT relaxations from its two sides gave the structures before and after it. Those could stop at 0.05 eV/Å, so either may be a shelf and no true minimum.", "top_above_the_reactants_eV": {"rev-vdW-DF2": 0.4, "r²SCAN+rVV10": 0.4, "optB88-vdW": 0.4, "RPBE": 0.49, "range": "0.09 eV, 21% of their mean size (0.00 eV without RPBE)"}, "reaction_energy_eV": {"rev-vdW-DF2": -1.74, "r²SCAN+rVV10": -1.85, "optB88-vdW": -1.65, "RPBE": -1.56, "range": "0.29 eV, 17% of their mean size (0.20 eV without RPBE)", "signs": "agree"}, "rates": {"about": "By transition-state theory, at kT/h over the highest in free energy of the top and the two sides, with no tunnelling, diffusion or count of equivalent paths. Where two fragments meet, a constant is per site, and is to be multiplied by both coverages. The adsorbate's atoms vibrate harmonically on a rigid slab, with imaginary modes and those under 50 cm⁻¹ raised to that, which understates the entropy of what is loosely bound.", "°C": [200, 300, 400], "forward": {"rev-vdW-DF2_zero_point_change_to_the_top_eV": -0.19, "rev-vdW-DF2_prefactor_over_the_top_at_300_°C_per_s": "8.2e+12", "log10_rate_constant_per_s": {"rev-vdW-DF2": [10.6, 11.1, 11.4], "r²SCAN+rVV10": [10.6, 11.1, 11.4], "optB88-vdW": [10.6, 11.1, 11.4], "RPBE": [9.6, 10.3, 10.7], "range": [1.0, 0.8, 0.7], "range_without_RPBE": [0.0, 0.0, 0.0]}}, "backward": {"rev-vdW-DF2_zero_point_change_to_the_top_eV": -0.05, "rev-vdW-DF2_prefactor_over_the_top_at_300_°C_per_s": "5.9e+12", "log10_rate_constant_per_s": {"rev-vdW-DF2": [-9.6, -5.6, -2.8], "r²SCAN+rVV10": [-10.8, -6.6, -3.7], "optB88-vdW": [-8.6, -4.8, -2.1], "RPBE": [-8.6, -4.8, -2.1], "range": [2.2, 1.8, 1.6], "range_without_RPBE": [2.2, 1.8, 1.6]}}}, "in_rev-vdW-DF2": {"apart": {"Ta((CH3)3CN)(N(CH3)2)3(NH3)*": "Ta to 1 N and 2 Ta; C to 1 Ta; H to 1 Ta; N to 1 Ta (×2)", "Ta((CH3)3CN)(N(CH3)2)3(NH2)*": "Ta to 1 N and 2 Ta; N to 1 Ta (×2); H to 1 Ta; N to 2 Ta", "H*": "H to 2 Ta"}, "along_the_path": {"before": {"eV_against_the_top_on_the_structures_mesh": -0.4, "parting_N43–H45_Å": 1.06, "bonded": "Ta to 1 N and 2 Ta; C to 1 Ta; H to 1 Ta; N to 1 Ta (×2)"}, "top": {"eV_against_the_top_on_the_structures_mesh": 0.0, "parting_N43–H45_Å": 1.46, "bonded": "Ta to 1 N and 2 Ta; C to 1 Ta; H to 1 Ta; N to 1 Ta (×2); H to 2 Ta"}, "after": {"eV_against_the_top_on_the_structures_mesh": -1.53, "parting_N43–H45_Å": 2.92, "bonded": "Ta to 1 N and 2 Ta; C to 1 Ta; N to 1 Ta (×2); H to 2 Ta"}}, "at_the_top": {"bonds_to_the_slab_Å": {"Ta1–N(s)": [2.12], "Ta1–Ta(s)": [3.35, 3.42], "C11–Ta(s)": [2.66], "H13–Ta(s)": [2.25], "N20–Ta(s)": [2.24], "N38–Ta(s)": [2.24], "H45–Ta(s)": [2.08, 2.17]}, "own_bonds_Å": {"C2–C6": 1.55, "C6–C7": 1.54, "C6–C11": 1.55, "Ta1–N15": 1.84, "C6–N15": 1.46, "Ta1–N20": 2.62, "C16–N20": 1.49, "N20–C21": 1.49, "Ta1–N29": 2.07, "C25–N29": 1.46, "N29–C30": 1.46, "Ta1–N38": 2.31, "C34–N38": 1.48, "N38–C39": 1.48, "Ta1–N43": 2.29}, "bader_charge_e": -0.65, "bader_charges_e": {"Ta1": 2.44, "C2": 0.02, "C6": 0.4, "C7": 0.02, "C11": -0.09, "N15": -1.17, "C16": 0.28, "N20": -1.14, "C21": 0.28, "C25": 0.34, "N29": -1.1, "C30": 0.33, "C34": 0.28, "N38": -1.16, "C39": 0.29, "N43": -1.1}, "work_function_eV": {"clean": 4.27, "with_it": 3.51}, "d_band_centre_of_the_bonded_atoms_when_clean_eV": 0.86, "largest_move_of_a_slab_atom_Å": 0.19, "wavenumbers_cm-1": "1138i 47 58 65 78 94 95 103 109 119 126 131 172 179 184 188 195 204 210 216 228 235 244 247 257 260 282 293 298 300 310 313 318 321 335 352 368 378 380 400 416 427 446 475 487 524 537 546 560 607 750 790 858 865 892 899 946 967 989 992 1002 1021 1028 1044 1063 1064 1071 1079 1080 1091 1110 1116 1124 1131 1170 1173 1175 1191 1209 1220 1280 1298 1342 1366 1373 1374 1378 1393 1399 1401 1407 1411 1415 1424 1428 1434 1435 1436 1438 1441 1444 1448 1448 1451 1454 1457 1466 1499 1516 2761 2851 2859 2878 2884 2884 2885 2891 2900 2905 2926 2932 2935 2938 2949 2957 2960 2984 3006 3010 3030 3033 3041 3051 3063 3079 3093 3355 3443", "structure_Å": "Ta1 0.00 0.00 2.07; C2 3.30 -0.13 4.21; H3 2.46 -0.12 4.90; H4 4.17 -0.56 4.72; H5 3.54 0.90 3.94; C6 2.99 -0.97 2.94; C7 2.99 -2.47 3.30; H8 3.97 -2.75 3.74; H9 2.21 -2.72 4.04; H10 2.84 -3.08 2.40; C11 4.21 -0.76 2.01; H12 4.21 0.28 1.63; H13 4.17 -1.55 1.22; H14 5.15 -0.91 2.56; N15 1.72 -0.59 2.34; C16 2.07 2.56 2.39; H17 1.89 2.29 3.45; H18 2.84 1.90 1.97; H19 2.46 3.60 2.38; N20 0.81 2.45 1.61; C21 -0.13 3.39 2.28; H22 0.31 4.40 2.34; H23 -1.07 3.49 1.71; H24 -0.36 3.05 3.30; C25 -1.59 0.83 4.74; H26 -1.94 1.69 4.16; H27 -1.22 1.21 5.71; H28 -2.46 0.18 4.97; N29 -0.52 0.10 4.07; C30 0.05 -0.81 5.06; H31 0.47 -0.25 5.92; H32 0.83 -1.43 4.63; H33 -0.74 -1.48 5.47; C34 -0.29 -3.19 2.41; H35 -0.29 -3.09 3.51; H36 0.75 -3.23 2.05; H37 -0.79 -4.15 2.16; N38 -1.00 -2.06 1.77; C39 -2.39 -2.11 2.28; H40 -3.03 -1.38 1.76; H41 -2.42 -1.91 3.36; H42 -2.82 -3.11 2.10; N43 -2.06 0.98 1.89; H44 -2.78 0.53 2.47; H45 -2.67 1.00 0.56; H46 -2.14 1.98 2.08; Ta(s) 1.55 -0.01 -0.91; Ta(s) -0.80 -2.15 -0.46; N(s) -0.25 -0.20 -0.03; Ta(s) 4.84 -0.31 -0.53; Ta(s) 1.20 3.35 -0.41; Ta(s) -1.76 0.59 -1.27; Ta(s) -4.43 1.55 -0.57"}}, "notes": ["Whatever has over nine atoms other than H is in a wider cell than the rest. Each energy is taken against its own cell's clean slab.", "Past the top further bonds part, to give Ta((CH3)3CN)(N(CH3)2)2(NH2)* + N(CH3)2* + H*, so the path doesn't end at the equation's products, and any backward rate follows only from detailed balance."], "doubts": ["Some of these results are doubtful; see the notes after them."], "notes_on_the_results": {"doubts": ["Ta((CH3)3CN)(N(CH3)2)3(NH3)* has a pose 0.11 eV lower in rev-vdW-DF2 that counts as broken, though its Ta–C distance is only 3.02 Å, so its energy depends on where a bond is taken to end."]}, "run_times": ["a search for a fragment's poses with the learned potential PET-MAD (214 atoms): 2,445 s on 16 vCPUs (AMD EPYC).", "a search for a step's saddles with the learned potential PET-MAD (214 atoms): 4,843 s on 16 vCPUs (Intel Xeon).", "rev-vdW-DF2 search for a saddle and its ends in our DFT code, with the learned potential PET-MAD choosing the steps (214 atoms): 4,337 s on 16 vCPUs (AMD EPYC).", "rev-vdW-DF2 relaxation of a slab in our DFT code (168 atoms): 202 s on 16 vCPUs (Intel Xeon).", "a run of our DFT code that needed more memory, 2 runs (168 to 214 atoms): 312 to 600 s each on 16 vCPUs (AMD EPYC, Intel Xeon).", "rev-vdW-DF2 single point on a slab in our DFT code, with a search for lower electronic states, 2 runs (168 to 214 atoms): 890 to 912 s each on 32 vCPUs (AMD EPYC).", "r²SCAN+rVV10 single point on a slab in our DFT code, with a search for lower electronic states, 2 runs (168 to 214 atoms): 651 to 1,000 s each on 16 vCPUs (Intel Xeon).", "optB88-vdW single point on a slab in our DFT code, with a search for lower electronic states, 2 runs (168 to 214 atoms): 496 to 739 s each on 16 vCPUs (Intel Xeon).", "RPBE single point on a slab in our DFT code, with a search for lower electronic states, 2 runs (168 to 214 atoms): 390 to 431 s each on 16 vCPUs (Intel Xeon).", "rev-vdW-DF2 single point on a slab in our DFT code, with a search for lower electronic states (168 atoms): 192 s on 16 vCPUs (AMD EPYC).", "searches for saddles and their ends with a learned potential, and not DFT (214 atoms): 38 s on one shared H100.", "rev-vdW-DF2 force constants of an adsorbate by finite differences in our DFT code, 8 runs (214 atoms): 4,295 to 13,374 s each on 16 vCPUs (AMD EPYC, Intel Xeon)."]}